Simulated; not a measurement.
{"formula": "C17H19ClN2Ti", "space_group": "P-1", "property": "Bader charges", "method": {"name": "r²SCAN+rVV10, with Bader's analysis of the density", "program": "our DFT code", "known_error": "In our tests on over 100 crystals, our DFT code's and VASP's mean charges of an element differed by 0.01 e in the median, and by about 0.3 e at most, in perchlorates, where our DFT code's match a calculation with all the electrons."}, "notes": ["Sites are numbered by element in the order of the structure's list, and are given only where an element's atoms differ by 0.05 e or more.", "A Bader charge is not an oxidation state: in a salt it's usually smaller, and in an alloy it also counts how the atoms share the space.", "Our own script averages the atoms' charges, and gives any maximum of the density on a bond between two like atoms of a non-metal or metalloid to those atoms."], "caution": "The crystal's structure or ground state is in some doubt; see the notes after the results.", "values": {"mean_charges_e": {"N": -1.35, "H": 0.04, "Ti": 1.95, "C": 0.03, "Cl": -0.66}, "charges_of_unlike_sites_e": {"N1": -1.41, "N2": -1.29, "H1": 0.02, "H2": 0.03, "H3": 0.03, "H4": 0.07, "H5": 0.02, "H6": 0.04, "H7": 0.04, "H8": 0.02, "H9": 0.03, "H10": 0.05, "H11": 0.12, "H12": 0.04, "H13": 0.02, "H14": 0.08, "H15": 0.03, "H16": 0.03, "H17": 0.07, "H18": 0.03, "H19": 0.04, "C1": -0.01, "C2": -0.14, "C3": -0.13, "C4": -0.01, "C5": -0.15, "C6": -0.04, "C7": -0.01, "C8": 0.47, "C9": -0.15, "C10": -0.15, "C11": -0.03, "C12": -0.02, "C13": -0.02, "C14": -0.01, "C15": 0.08, "C16": 0.91, "C17": -0.01}, "mean_basin_volumes_Å3": {"N": 18.4, "H": 6.6, "Ti": 8.7, "C": 9.9, "Cl": 32.1}}, "structure": {"cell": {"a": 8.325, "b": 9.892, "c": 10.166, "alpha": 98.31, "beta": 92.7, "gamma": 112.61}, "sites": [["N", "2i", 0.1078, 0.0741, 0.4201], ["N", "2i", 0.3428, 0.5987, 0.0163], ["H", "2i", -0.0608, 0.4394, 0.1824], ["H", "2i", -0.0211, 0.4988, 0.646], ["H", "2i", 0.0462, 0.7301, 0.0047], ["H", "2i", 0.0728, 0.2672, 0.2785], ["H", "2i", 0.086, 0.9993, 0.891], ["H", "2i", 0.1434, 0.5891, 0.2305], ["H", "2i", 0.2114, 0.798, 0.1396], ["H", "2i", 0.1222, 0.9182, 0.0842], ["H", "2i", 0.3152, 0.0977, 0.9074], ["H", "2i", 0.2532, 0.5681, 0.5862], ["H", "2i", 0.2722, 0.3888, 0.1173], ["H", "2i", 0.2065, -0.0283, 0.759], ["H", "2i", 0.2873, 0.4336, 0.4711], ["H", "2i", 0.3951, 0.0332, 0.3615], ["H", "2i", 0.449, 0.5399, 0.6041], ["H", "2i", 0.4907, 0.2933, 0.5633], ["H", "2i", 0.4065, 0.8472, 0.7989], ["H", "2i", 0.4212, 0.1224, 0.621], ["H", "2i", 0.4482, 0.711, 0.2692], ["Ti", "2i", 0.0094, 0.137, 0.5731], ["C", "2i", 0.0117, 0.5379, 0.2588], ["C", "2i", 0.0477, 0.2399, 0.8065], ["C", "2i", 0.0809, 0.3593, 0.7344], ["C", "2i", 0.0907, 0.8051, 0.1015], ["C", "2i", 0.1743, 0.1785, 0.7803], ["C", "2i", 0.1869, 0.2427, 0.2604], ["C", "2i", 0.1959, 0.055, 0.8373], ["C", "2i", 0.2192, 0.1411, 0.3307], ["C", "2i", 0.2288, 0.3725, 0.6648], ["C", "2i", 0.2868, 0.2608, 0.6925], ["C", "2i", 0.3078, 0.4837, 0.5769], ["C", "2i", 0.2968, 0.3097, 0.1701], ["C", "2i", 0.3678, 0.1098, 0.307], ["C", "2i", 0.4453, 0.2399, 0.6487], ["C", "2i", 0.4442, 0.2771, 0.148], ["C", "2i", 0.4395, 0.6531, 0.9424], ["C", "2i", 0.4785, 0.1765, 0.2171], ["Cl", "2i", 0.2054, 0.8013, 0.5178]], "relaxed_in": "r²SCAN+rVV10", "starting_structure": "a measured one from the Crystallography Open Database"}, "ground_state": {"method": "r²SCAN+rVV10", "program": "our DFT code", "energy_above_hull_meV_per_atom": 161, "magnetic_order": "none"}, "notes_on_the_results": {"notes": ["The basins leave out 2% of the cell, where the density is under 0.001 electrons per bohr³.", "The remaining notes are on the crystal's structure and ground state.", "In our tests on crystals of molecules, so narrow a gap in r²SCAN+rVV10 was typically 25 to 40% narrower than HSE06's."]}, "run_times": {"this_property": ["Our DFT code, r²SCAN+rVV10 single point with Bader charges (80 atoms, 60 k-points): 30 s on 16 vCPUs (AMD EPYC)."]}}